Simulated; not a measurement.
{"conductor": "PtSi (MnP type)", "space_group": "Pnma (62)", "shape": "a free-standing (100) film with both faces ending in Si that, as cut, lies 0.96 Å above the next layer, of Pt", "atoms_in_the_bare_cut's_repeat": "Pt8Si8", "nominal_thickness_nm_at_r²SCAN's_lattice": 1.12, "series": ["The (100) films of PtSi (MnP type) with both faces ending in Si that, as cut, lies 0.96 Å above the next layer, of Pt", "Conductors' bare films of about 1.15 nm in thickness"], "about": "The ballistic conductance counts the channels that are open along the current, with the atoms at rest. It's the most that this perfect periodic structure could pass, with ideal contacts, and isn't a resistivity: a real line conducts far less once it's longer than a mean free path, and roughness can scatter its surface's states most.", "method": "Plane-wave PAW DFT in VASP, in r²SCAN, PBEsol, RPBE and PBEsol+SOC, at 450 eV, with the datasets Si and Pt, about 15 Å of vacuum and no dipole correction. The structure is r²SCAN's, and in PBEsol and RPBE it's scaled evenly to that method's own bulk volume, without being relaxed again. PBEsol+SOC adds spin–orbit coupling to PBEsol's converged potential, without further self-consistency. The self-consistent run, which gives the work function, has a Gaussian smearing of 0.06 eV, and k-points that span 60 Å or more. In its fixed potential we took the bands and their slopes at 317 k-points in r²SCAN, on a mesh that is 2 times as fine near the Fermi level. Our own script then continued each level linearly across its cell of that mesh, found the chemical potential at 300 K, and averaged the number of open channels over the electrons' energies. The bulk's values are calculated likewise, along the same direction. The nominal thickness is that of a layer that holds the conductor's atoms at the bulk's mean volume for an atom. The excess energy is at 0 K, over as much of the bulk crystal as its atoms make. 1 fΩ m² is 10⁻¹⁵ Ω m², and one quantum is 77.5 µS.", "structure_found_by": "It's a flat cut through the crystal. It keeps r²SCAN's bulk lattice along its plane, in the shortest repeat. PBEsol relaxed all its atoms, both as cut and from a shaken start with no symmetry. The shaken one ended no lower, to within 6 meV, so r²SCAN then relaxed the other. Longer repeats and other packings weren't searched, so it needn't be the lowest form, and a real film might reconstruct or break up. r²SCAN's relaxation has 0.1 eV of smearing, and k-points that span 40 Å or more. With those it also tried a start with parallel moments and one with mixed signs. No moment of 0.1 μB stayed that lowers the cell by 3 meV, so the final runs start with no spin.", "tests": "Our sums gave free electrons' exact conductance within 1% in one, two and three dimensions, but they can miscount at a node or a small gap, usually upwards, unless the mesh there is very fine. Several metals' bulk conductances are within about 1% of those that a second code, our DFT code, gave by another method, and CoSi's and CuAl2's within 3%. A finer mesh moved most tested bulks' by at most about 1%. In seven films, of Cu, Ru, Mo, NiAl, MoP, CoSi and NbAs, a cutoff of 600 eV, 5 Å more vacuum, denser k-points or a finer mesh for the bands moved r²SCAN's conductance by at most 1.1%, its excess energy by 0.4% and its work function by 0.03 eV (0.7%). ", "lab_check": "The conductance hasn't been checked against measurements. The work functions missed our check, on 24 clean faces of ten elements, in films of 1.5 nm or more, against Derry, Kern and Worth's recommended values (as arXiv:1902.07811 quotes them). On average r²SCAN's were 0.28 eV (5.9%) off, PBEsol's 0.20 eV (4.2%) and RPBE's 0.41 eV (8.7%), mostly too low, where our mark was 5%. Their changes between faces were 38 to 43% off, against a mark of 35%, though about 89% had the right sign.", "results": {"r²SCAN": {"ballistic_conductance_along": {"[010]": {"in_quanta_of_2e2_over_h_per_nm_of_width": 6.12, "per_area_of_the_cross_section_per_fOhm_m2": 0.423, "the_bulk's_per_fOhm_m2": 0.429, "over_the_bulk's": 0.984, "quanta_with_the_chemical_potential_shifted_by_eV": {"-0.2": 6.45, "-0.1": 6.24, "+0.1": 6.06, "+0.2": 5.79}, "conductivity_over_the_bulk's_if_all_states_had_one_lifetime": 0.945}, "[001]": {"in_quanta_of_2e2_over_h_per_nm_of_width": 3.3, "per_area_of_the_cross_section_per_fOhm_m2": 0.228, "the_bulk's_per_fOhm_m2": 0.391, "over_the_bulk's": 0.582, "quanta_with_the_chemical_potential_shifted_by_eV": {"-0.2": 3.88, "-0.1": 3.43, "+0.1": 4.27, "+0.2": 6.34}, "conductivity_over_the_bulk's_if_all_states_had_one_lifetime": 0.382}}, "density_of_states_at_the_chemical_potential_per_eV_and_atom_of_the_conductor": 0.187, "the_bulk's_density_of_states": 0.222, "work_function_eV": 5.01, "excess_energy_eV_per_atom": 0.266, "excess_energy_per_nominal_surface_J_m2": 1.59}, "PBEsol": {"lengths_scaled_by": 0.9954, "ballistic_conductance_along": {"[010]": {"in_quanta_of_2e2_over_h_per_nm_of_width": 6.15, "per_area_of_the_cross_section_per_fOhm_m2": 0.427, "the_bulk's_per_fOhm_m2": 0.434, "over_the_bulk's": 0.982, "quanta_with_the_chemical_potential_shifted_by_eV": {"-0.2": 6.6, "-0.1": 6.28, "+0.1": 6.12, "+0.2": 5.77}, "conductivity_over_the_bulk's_if_all_states_had_one_lifetime": 0.954}, "[001]": {"in_quanta_of_2e2_over_h_per_nm_of_width": 3.37, "per_area_of_the_cross_section_per_fOhm_m2": 0.234, "the_bulk's_per_fOhm_m2": 0.398, "over_the_bulk's": 0.587, "quanta_with_the_chemical_potential_shifted_by_eV": {"-0.2": 4.05, "-0.1": 3.53, "+0.1": 4.53, "+0.2": 6.44}, "conductivity_over_the_bulk's_if_all_states_had_one_lifetime": 0.378}}, "density_of_states_at_the_chemical_potential_per_eV_and_atom_of_the_conductor": 0.2, "the_bulk's_density_of_states": 0.233, "work_function_eV": 4.99, "excess_energy_eV_per_atom": 0.289, "excess_energy_per_nominal_surface_J_m2": 1.74}, "RPBE": {"lengths_scaled_by": 1.0107, "ballistic_conductance_along": {"[010]": {"in_quanta_of_2e2_over_h_per_nm_of_width": 6.1, "per_area_of_the_cross_section_per_fOhm_m2": 0.416, "the_bulk's_per_fOhm_m2": 0.425, "over_the_bulk's": 0.979, "quanta_with_the_chemical_potential_shifted_by_eV": {"-0.2": 6.54, "-0.1": 6.22, "+0.1": 5.75, "+0.2": 5.37}, "conductivity_over_the_bulk's_if_all_states_had_one_lifetime": 0.907}, "[001]": {"in_quanta_of_2e2_over_h_per_nm_of_width": 3.51, "per_area_of_the_cross_section_per_fOhm_m2": 0.239, "the_bulk's_per_fOhm_m2": 0.384, "over_the_bulk's": 0.623, "quanta_with_the_chemical_potential_shifted_by_eV": {"-0.2": 4.09, "-0.1": 3.54, "+0.1": 4.47, "+0.2": 6.41}, "conductivity_over_the_bulk's_if_all_states_had_one_lifetime": 0.387}}, "density_of_states_at_the_chemical_potential_per_eV_and_atom_of_the_conductor": 0.231, "the_bulk's_density_of_states": 0.243, "work_function_eV": 4.84, "excess_energy_eV_per_atom": 0.215, "excess_energy_per_nominal_surface_J_m2": 1.26}, "PBEsol+SOC": {"lengths_scaled_by": 0.9954, "ballistic_conductance_along": {"[010]": {"in_quanta_of_2e2_over_h_per_nm_of_width": 5.93, "per_area_of_the_cross_section_per_fOhm_m2": 0.411, "the_bulk's_per_fOhm_m2": 0.407, "over_the_bulk's": 1.01, "quanta_with_the_chemical_potential_shifted_by_eV": {"-0.2": 7.02, "-0.1": 6.25, "+0.1": 5.9, "+0.2": 5.32}, "conductivity_over_the_bulk's_if_all_states_had_one_lifetime": 0.971}, "[001]": {"in_quanta_of_2e2_over_h_per_nm_of_width": 3.21, "per_area_of_the_cross_section_per_fOhm_m2": 0.222, "the_bulk's_per_fOhm_m2": 0.39, "over_the_bulk's": 0.571, "quanta_with_the_chemical_potential_shifted_by_eV": {"-0.2": 3.34, "-0.1": 3.41, "+0.1": 4.06, "+0.2": 5.06}, "conductivity_over_the_bulk's_if_all_states_had_one_lifetime": 0.336}}, "density_of_states_at_the_chemical_potential_per_eV_and_atom_of_the_conductor": 0.222, "the_bulk's_density_of_states": 0.242}}, "agreement_on_the_conductance_per_area": {"[010]": {"range_across_methods_as_percent_of_their_mean": 4, "it_is": "within 3% of the bulk's in at least one method"}, "[001]": {"range_across_methods_as_percent_of_their_mean": 7, "it_is": "below the bulk's in every method"}}, "inside_the_film": {"about": "In r²SCAN. The shares of the conductance along [010] weigh each state by its projections on the atoms' spheres, which favour d orbitals.", "layers": 16, "spacings_of_the_top_layers_in_the_bulk_and_here_A": [[0.96, 0.826], [0.076, 0.142], [0.96, 0.826]], "percent_of_the_conductance_by_layer_from_the_top": [["Si", 4.5], ["Pt", 11.4], ["Pt", 10.7], ["Si", 2.8], ["Si", 2.7], ["Pt", 8.9], ["Pt", 7.0], ["Si", 2.1], ["Si", 2.1], ["Pt", 7.0], ["Pt", 8.9], ["Si", 2.7], ["Si", 2.8], ["Pt", 10.7], ["Pt", 11.4], ["Si", 4.5]]}, "structure_in_r²SCAN": {"repeat_A": [[3.6133, 0.0, 0.0], [0.0, 5.953, 0.0]], "currents'_directions": {"[010]": [1.0, 0.0, 0.0], "[001]": [0.0, 1.0, 0.0]}, "atoms_A": [["Si", 2.71, 6.47, 7.592], ["Pt", 0.903, 7.768, 8.418], ["Pt", 2.71, 4.257, 8.561], ["Si", 0.903, 5.495, 9.387], ["Si", 2.71, 8.423, 10.223], ["Pt", 0.903, 7.05, 11.24], ["Pt", 2.71, 4.757, 11.383], ["Si", 0.903, 3.404, 12.24], ["Si", 2.71, 6.38, 13.16], ["Pt", 0.903, 7.734, 14.017], ["Pt", 2.71, 4.073, 14.16], ["Si", 0.903, 5.446, 15.177], ["Si", 2.71, 8.471, 16.013], ["Pt", 0.903, 7.234, 16.839], ["Pt", 2.71, 4.792, 16.982], ["Si", 0.903, 3.494, 17.808]]}, "run_times": ["r²SCAN relaxation of a bulk crystal, in VASP, 2 runs (8 atoms): 146 to 396 s each on 16 vCPUs (AMD EPYC).", "r²SCAN bands of a bulk crystal, in VASP (8 atoms): 696 s on 32 vCPUs (AMD EPYC).", "PBEsol relaxation of a bulk crystal, in VASP, 2 runs (8 atoms): 35 to 185 s each on 16 vCPUs (Intel Xeon).", "PBEsol bands of a bulk crystal, in VASP (8 atoms): 383 s on 32 vCPUs (Intel Xeon).", "RPBE relaxation of a bulk crystal, in VASP, 2 runs (8 atoms): 37 to 181 s each on 16 vCPUs (AMD EPYC, Intel Xeon).", "RPBE bands of a bulk crystal, in VASP (8 atoms): 431 s on 32 vCPUs (AMD EPYC).", "PBEsol bands with spin–orbit coupling of a bulk crystal, in VASP (8 atoms): 1,578 s on 32 vCPUs (AMD EPYC).", "PBEsol relaxation of a film, in VASP, 2 runs (16 atoms): 486 to 705 s each on 16 vCPUs (AMD EPYC).", "r²SCAN relaxation of a film, in VASP (16 atoms): 1,210 s on 16 vCPUs (AMD EPYC).", "r²SCAN single point of a film, in VASP, 2 runs (16 atoms): 785 to 1,042 s each on 16 vCPUs (AMD EPYC, Intel Xeon).", "r²SCAN bands of a film, in VASP (16 atoms): 3,336 s on 16 vCPUs (AMD EPYC).", "r²SCAN single point of a bulk crystal, in VASP (8 atoms): 348 s on 16 vCPUs (Intel Xeon).", "PBEsol bands of a film, in VASP (16 atoms): 2,123 s on 16 vCPUs (AMD EPYC).", "PBEsol single point of a bulk crystal, in VASP (8 atoms): 155 s on 16 vCPUs (AMD EPYC).", "RPBE bands of a film, in VASP (16 atoms): 1,404 s on 16 vCPUs (AMD EPYC).", "RPBE single point of a bulk crystal, in VASP (8 atoms): 180 s on 16 vCPUs (Intel Xeon).", "PBEsol bands with spin–orbit coupling of a film, in VASP (16 atoms): 2,481 s on 16 vCPUs (Intel Xeon)."]}